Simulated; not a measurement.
{"property": "binding energies and charge levels of a defect pair", "host": "4H-SiC", "formula": "SiC", "space_group": "P6_3mc", "defect": "Al on a site of Si next to C on a site of Si", "symbol": "Al_Si–C_Si", "method": "The defects' values and the gaps are calculated by DFT, and not measured. The main ones are the hybrid HSE06's, with r²SCAN's beside them where those were obtained. The program is the DFT code, a plane-wave PAW code, at 420 eV, with one mean-value k-point in each supercell. In every functional the cell is held at r²SCAN's lattice, and the host's sites and the distances between them are r²SCAN's. At each charge r²SCAN relaxed many starts in the small cell (sites, bonds made or broken, spins and random moves), and the best of those in the main cell. HSE06 then relaxed the best few at the charges that might be stable, with further starts where a carrier might settle on one atom. In the main cell the lowest states' energies add r²SCAN's change from that k-point to a 2×2×2 mesh. Charged cells have Kumagai and Oba's correction (Phys. Rev. B 89, 195205), by our own code, with the static permittivity. Band edges are the perfect crystal's in the same functional, a hybrid's from a coarse mesh plus r²SCAN's change to a fine one, and they aren't shifted to the measured gap. As a check of the size, r²SCAN's lowest structures were relaxed again in the large cell. There is no spin–orbit coupling, dispersion term or vibrational energy. Each run's spin is collinear and fixed. Open shells with no net spin were tried only on dangling bonds in a covalent crystal, or where some moments had turned over by themselves. Holes on separate anions were mostly tried only with parallel spins, so their net spin is undecided.", "known_error": "Against 60 measured levels of pairs, most of them in Si and none a deep one in an oxide, this method's HSE06 missed by 0.09 eV on average and by at most 0.42, so close levels or spins may be in the wrong order, and 14 of the 60 came out metastable or at or beyond a band's edge. Against 18 measured binding energies HSE06 missed by 0.21 eV on average and by at most 0.74, nearly always binding too strongly. Other functionals' values weren't checked against measurements. Levels in wide-gap oxides and nitrides are probably less sure, since they move with the share of exact exchange. The large cell moved about 95% of r²SCAN's levels and bindings by 0.09 eV or less, though it tends to move a layered host's further. Searching 61 defects again, with three times the random moves, found a lower state in HSE06 for 5 of them, by 0.2 to 0.5 eV, and at 7 of 183 stable charges.", "definitions": "The two parts are nearest neighbours of their kinds of site, and an interstitial lies beside its partner or on an atom beside it. A binding energy is the separate parts' energy less the pair's, so it's positive where they attract. At a fixed charge the parts share it in the cheapest way that their counted states allow, which may leave a hole (h⁺) or an electron (e⁻) to the crystal. At a given Fermi level each has its own stable charge, and electrons come and go at that level. A neutral defect is the lowest of its neutral state and its charged ones with their carriers given to the crystal, at the band's edge or self-trapped. Each charge has the lowest sites, shape and spin that were found for it, so a level may join states on unlike sites. Levels are thermodynamic. Stable charges, structures and unlabelled values are HSE06's. A level at or just beyond an edge is of a localised state, and may lie inside the real gap, above all where HSE06's is too narrow. Another functional's values are for the same charges, from its own valence band, and may lie outside its own gap. They're left out where no such state was obtained in it, or its lowest isn't counted. A state isn't counted if a carrier has over 30% of its weight spread on the far half of the atoms, so shallow, hydrogen-like levels are missing, and such a donor or acceptor shows as charged across the gap. Nor is one in which the host breaks down at an extreme charge, by joining its anions with more holes than the parts bring or by further atoms leaving their sites, though most that have a milder charge's shape do count, as do most pairs with v_O at +2. Such states weren't searched in full. A state's energy is its cell's less the perfect cell's, with its electrons exchanged at the valence band's top and no reservoir for its atoms. Its nearest atoms are in Å from its middle. An atom's moment is the spin in its share of the cell, which can be a neighbour's dangling bond's. A small v is a vacancy.", "notes_with_values_in_HSE06_unless_they_name_another_method": [], "band_gap_eV": {"HSE06": 3.14, "r2SCAN": 2.6}, "binding_energies": {"at_fixed_charge": [{"reaction": "Al_Si(0) + C_Si(0) → Al_Si–C_Si(0)", "binding_eV": {"HSE06": 0.23}}, {"reaction": "Al_Si(-1) + C_Si(0) → Al_Si–C_Si(-1)", "binding_eV": {"HSE06": 0.0, "r2SCAN": 0.0, "r2SCAN_in_the_large_cell": -0.01}}], "by_fermi_level_in_HSE06": [{"fermi_level": "the valence band's top", "reaction": "Al_Si(0) + C_Si(0) → Al_Si–C_Si(0)", "binding_eV": {"HSE06": 0.23}}, {"fermi_level": "mid-gap", "reaction": "Al_Si(-1) + C_Si(0) → Al_Si–C_Si(-1)", "binding_eV": {"HSE06": 0.0}}, {"fermi_level": "the conduction band's bottom", "reaction": "Al_Si(-1) + C_Si(0) → Al_Si–C_Si(-1)", "binding_eV": {"HSE06": 0.0}}], "between_neutral_defects_in_HSE06": {"binding_eV": {"HSE06": 0.23}, "with_their_carriers_in_the_crystal": []}}, "stable_charges_in_HSE06": [0, -1], "charge_transition_levels": [{"transition": "(0/-1)", "above_valence_band_eV": {"HSE06": 0.39, "r2SCAN": 0.16}, "below_conduction_band_in_HSE06_eV": 2.75}], "parts_alone": {"Al_Si": {"stable_charges_in_HSE06": [0, -1], "charge_transition_levels": [{"transition": "(0/-1)", "above_valence_band_eV": {"HSE06": 0.16}, "below_conduction_band_in_HSE06_eV": 2.98}]}, "C_Si": {"stable_charges_in_HSE06": [0], "charge_transition_levels": []}}, "states": [{"method": "HSE06, with r²SCAN's change to the finer mesh in its energy", "charge": 1, "stable_for_fermi_levels_eV": null, "net_spin_μB": 0, "structure": "One C lies 0.41 Å from a 4-fold site of Si, with 3 C at 1.47 to 1.56 Å. One Al lies on a 4-fold site of Si, with 4 C at 1.95 to 2.17 Å. Those two atoms are 2.79 Å apart.", "energy_eV": {"HSE06": 489.789}, "of_which_Kumagai_Oba_correction_eV": 0.07}, {"method": "HSE06, with r²SCAN's change to the finer mesh in its energy", "charge": 0, "stable_for_fermi_levels_eV": [0.0, 0.39], "net_spin_μB": 1, "structure": "One C lies on a 4-fold site of Si, with 4 C at 1.59 to 1.68 Å. One Al lies on a 4-fold site of Si, with 4 C at 1.95 to 2.19 Å. Those two atoms are 3.14 Å apart. Its largest moments, in μB, are 0.47 on C.", "energy_eV": {"HSE06": 489.642}, "of_which_Kumagai_Oba_correction_eV": 0, "nearest_atoms": ["C -1.57 0.01 0.00", "Al 1.57 -0.01 0.00", "C -0.36 0.84 -0.60", "C -1.56 0.02 1.66", "C -1.56 -1.56 -0.57", "C -2.94 0.81 -0.57", "C 3.13 0.95 -0.67", "C 1.51 0.03 1.95", "C 1.52 -1.84 -0.67"], "next_state_found": {"method": "HSE06, with r²SCAN's change to the finer mesh in its energy", "higher_by_eV": {"HSE06": 0.13}, "net_spin_μB": 1, "structure": "One C lies 0.43 Å from a 4-fold site of Si, with 3 C at 1.47 to 1.55 Å. One Al lies on a 4-fold site of Si, with 4 C at 1.95 to 2.11 Å. Those two atoms are 2.75 Å apart. Its largest moments, in μB, are 0.66 on C."}}, {"method": "HSE06, with r²SCAN's change to the finer mesh in its energy", "charge": -1, "stable_for_fermi_levels_eV": [0.39, 3.14], "net_spin_μB": 0, "structure": "One C lies on a 4-fold site of Si, with 4 C at 1.62 to 1.68 Å. One Al lies on a 4-fold site of Si, with 4 C at 1.97 to 2.02 Å. Those two atoms are 3.05 Å apart.", "energy_eV": {"HSE06": 490.033}, "of_which_Kumagai_Oba_correction_eV": 0.237, "nearest_atoms": ["C -1.52 0.01 0.00", "Al 1.52 -0.01 0.00", "C -0.23 0.81 -0.57", "C -2.89 0.78 -0.54", "C -1.51 -1.57 -0.55", "C -1.51 0.00 1.68", "C 1.58 -1.87 -0.65", "C 1.58 0.00 1.98", "C 3.17 0.92 -0.65"]}, {"method": "HSE06, with r²SCAN's change to the finer mesh in its energy", "charge": -2, "stable_for_fermi_levels_eV": null, "net_spin_μB": 1, "structure": "One C lies 0.50 Å from a 4-fold site of Si, with 3 C at 1.55 to 1.58 Å. One Al lies on a 4-fold site of Si, with 4 C at 1.97 to 2.02 Å. Those two atoms are 3.06 Å apart. Its largest moments, in μB, are 0.52 on C.", "energy_eV": {"HSE06": 494.252}, "of_which_Kumagai_Oba_correction_eV": 0.807}], "search": {"charges_tried": [-3, -2, -1, 0, 1, 2, 3, 4, 5], "r2SCAN_relaxations_in_the_small_cell": 442, "r2SCAN_relaxations_in_the_main_cell": 31, "HSE06_relaxations": 10}, "host_crystal": {"lattice": "relaxed in r²SCAN", "primitive_cell_Å": ["3.0775 0.0000 0.0000", "-1.5388 2.6652 0.0000", "0.0000 0.0000 10.0765"], "atoms_Å": ["Si 0.0000 0.0000 10.0762", "Si 0.0000 0.0000 5.0380", "Si 0.0000 1.7768 2.5194", "Si 1.5388 0.8884 7.5577", "C 0.0000 0.0000 1.8885", "C 0.0000 0.0000 6.9268", "C 0.0000 1.7768 4.4143", "C 1.5388 0.8884 9.4526"], "static_permittivity_in_r2SCAN_xx_yy_zz": [9.7, 9.7, 10.4], "supercells": {"small": {"atoms": 96, "nearest_image_Å": 10.7}, "main": {"atoms": 160, "nearest_image_Å": 12.3, "matrix": [[0, 4, 0], [2, -1, -1], [-5, -2, 0]], "k_point": [0.188, 0.145, 0.25]}, "large": {"atoms": 320, "nearest_image_Å": 15.9}}}, "run_times": ["search of many r²SCAN relaxations, four at a time, in the small cell, 12 runs (96 atoms): 583 to 893 s each on 16 vCPUs (AMD EPYC).", "r²SCAN relaxation, in the main cell, 32 runs: 28 to 133 s each on 8 vCPUs (AMD EPYC, Intel Xeon).", "HSE06 band edges, in the primitive cell (8 atoms): 8 s on 32 vCPUs (AMD EPYC).", "r²SCAN band edges, in the primitive cell, 2 runs (8 atoms): 6 to 10 s each on 32 vCPUs (AMD EPYC).", "HSE06 relaxation, in the main cell, 11 runs: 5 to 12 s each on one H100.", "r²SCAN single point, in the main cell on 2×2×2 k-points, 20 runs: 29 to 114 s each on 16 vCPUs (AMD EPYC, Intel Xeon).", "r²SCAN single point, in the main cell, 7 runs: 21 to 53 s each on 8 vCPUs (AMD EPYC).", "r²SCAN relaxation, in the large cell: 31 s on 32 vCPUs (AMD EPYC).", "r²SCAN relaxation, in the large cell, 3 runs: 5 to 9 s each on one H100."]}